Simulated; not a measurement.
{"formula": "VO(PO4)", "space_group": "Cc", "property": "lattice thermal conductivity", "of": {"temperature_K": 300}, "method": {"name": "the phonons' Boltzmann equation with three-phonon, four-phonon and isotope scattering, and wave-like tunnelling between branches, on forces from r²SCAN", "program": "The DFT code, phono3py 4.13 and FourPhonon 1.3, with our own scripts for the force constants", "known_error": "In our test of r²SCAN near 300 K on 44 crystals that are bonded in three dimensions, it lay typically 13% above single crystals' measured values and 50% above polycrystals', and one in ten was off by a factor of 2."}, "notes": ["The crystal is taken as perfectly ordered, and any mixing of its elements on one kind of site, as in a solid solution, would usually lower the conductivity, and greatly if their masses differ widely.", "The conductivity is a mean over directions, for the perfect lattice as it is at 0 K, whether or not that survives to this temperature.", "The force constants were fitted to the forces in 142 randomly displaced supercells, with Born charges found by perturbation theory with r²SCAN.", "The strongest bonds set the cubic forces' share, which says little of a loosely held atom.", "The carriers' medians are weighted by the heat that each mode carries, and that of the free path needn't be the product of the other two. These medians follow whichever modes still carry the heat, so more scattering can raise them.", "The carriers' speed along a direction is only its part that way, and the figures that name no direction are of the mean.", "Branches are counted from the lowest at each wavevector.", "The phonons' mesh has 686 wavevectors, and a listed mode's share of the heat is that of all its equivalent wavevectors together. The modes nearest Γ also stand for the longer waves that the mesh misses, so their shares, and those of the lowest frequencies, depend on the mesh.", "Tunnelling between branches is in the conductivity, and is left out of the shares of the heat and of the medians.", "The grains' walls are taken to scatter every phonon. The values by axis within one grain have the bulk crystal's tunnelling.", "An element's sites are numbered in the order in which the structure lists them.", "Wavevectors q are in the reciprocal axes of the conventional cell.", "The remaining notes are on the crystal's structure and ground state.", "In our tests on thirteen oxides of pentavalent V, the gap in r²SCAN was from 13% narrower than the measured one to 30% wider, and more often wider."], "structure": {"cell": {"a": 7.241, "b": 6.946, "c": 7.253, "beta": 116.2}, "sites": [["V", "4a", 0, 0.2308, 0], ["P", "4a", 0.2084, 0.3753, 0.7094], ["O", "4a", 0.0482, 0.4936, 0.0433], ["O", "4a", 0.0989, 0.2445, 0.7983], ["O", "4a", 0.1932, 0.1548, 0.1932], ["O", "4a", 0.3059, 0.2461, 0.6056], ["O", "4a", 0.3739, 0.4956, 0.8789]], "relaxed_in": "r²SCAN", "starting_structure": "a calculated one from the Materials Project"}, "values": {"conductivity_W_per_m_K": 5.4, "conductivity_by_axis_W_per_m_K": {"a": 8.1, "b": 3.5, "c": 7.1}, "principal_conductivities_W_per_m_K": [3.5, 3.6, 9.2], "isotopically_pure_conductivity_W_per_m_K": 5.4, "conductivity_in_100_nm_grains_W_per_m_K": 4.0, "conductivity_by_axis_within_one_100_nm_grain_W_per_m_K": {"a": 5.7, "b": 2.8, "c": 5.0}, "frequency_below_which_heat_is_carried_in_100_nm_grains_cm-1": {"50%": 90, "90%": 356}, "percent_of_heat_by_the_lowest_three_branches_in_100_nm_grains": 64, "lattice_thermal_diffusivity_mm2_per_s": 2.4, "isochoric_heat_capacity_MJ_per_m3_K": 2.28, "heat_carriers": {"median_free_path_nm": 23, "median_speed_km_per_s": 3.3, "median_lifetime_ps": 6.1, "percent_of_heat_capacity_that_carries_half_the_heat": 1.1}, "heat_carriers_along_the_best_direction": {"median_speed_km_per_s": 3.2, "median_lifetime_ps": 7.7, "percent_of_heat_capacity_that_carries_half_the_heat": 0.41}, "heat_carriers_along_the_worst_direction": {"median_speed_km_per_s": 2.0, "median_lifetime_ps": 4.4, "percent_of_heat_capacity_that_carries_half_the_heat": 1.1}, "frequency_below_which_heat_is_carried_cm-1": {"50%": 72, "90%": 281}, "percent_of_heat_by_frequency_cm-1": {"0 to 50": 28, "50 to 100": 38, "100 to 150": 11, "150 to 200": 6, "200 to 250": 4, "250 to 300": 2, "300 to 350": 2, "350 to 400": 2, "400 to 450": 2, "over 450": 3}, "percent_of_heat_by_branch": {"1": 18, "2": 24, "3": 31, "4": 2, "5": 2, "6": 3, "7 to 42": 20}, "modes_that_carry_the_most_heat": [{"branch": 3, "at": "q = (0, 0, 1/7)", "equivalent_wavevectors": 2, "frequency_cm-1": 43, "speed_km_per_s": 7.7, "lifetime_ps": 27, "percent_of_heat": 4.3}, {"branch": 3, "at": "q = (1/7, 0, 0)", "equivalent_wavevectors": 2, "frequency_cm-1": 49, "speed_km_per_s": 8.0, "lifetime_ps": 22, "percent_of_heat": 3.8}, {"branch": 3, "at": "q = (0, 1/7, 1/7)", "equivalent_wavevectors": 4, "frequency_cm-1": 52, "speed_km_per_s": 7.0, "lifetime_ps": 16, "percent_of_heat": 3.7}, {"branch": 3, "at": "q = (1/7, 0, −1/7)", "equivalent_wavevectors": 2, "frequency_cm-1": 72, "speed_km_per_s": 8.7, "lifetime_ps": 13, "percent_of_heat": 2.7}, {"branch": 3, "at": "q = (1/7, 1/7, 0)", "equivalent_wavevectors": 4, "frequency_cm-1": 63, "speed_km_per_s": 6.3, "lifetime_ps": 11, "percent_of_heat": 2.0}, {"branch": 3, "at": "q = (1/7, 1/7, −1/7)", "equivalent_wavevectors": 4, "frequency_cm-1": 78, "speed_km_per_s": 7.1, "lifetime_ps": 8.8, "percent_of_heat": 2.0}, {"branch": 2, "at": "q = (1/7, 0, −1/7)", "equivalent_wavevectors": 2, "frequency_cm-1": 32, "speed_km_per_s": 4.1, "lifetime_ps": 35, "percent_of_heat": 1.6}, {"branch": 2, "at": "q = (1/7, 1/7, −1/7)", "equivalent_wavevectors": 4, "frequency_cm-1": 40, "speed_km_per_s": 3.6, "lifetime_ps": 26, "percent_of_heat": 1.6}], "heat_capacity_weighted_anharmonic_linewidth_percent_of_frequency": 1.6, "cubic_forces_at_classical_thermal_displacements_percent_of_harmonic": 13, "four_phonon_percent_of_heat_carrying_phonons_scattering": 13, "tunnelling_percent_of_conductivity": 7}, "ground_state": {"method": "r²SCAN", "program": "dft", "energy_above_hull_meV_per_atom": 0, "magnetic_order": "none"}, "notes_on_the_results": {"notes": ["The direction of the lowest principal value lies along b.", "The conductivity would be 17% higher without four-phonon scattering, and unchanged in the relaxation-time approximation.", "Our own correction for the longest sound waves, which phono3py's mesh samples poorly, gives 13% of the conductivity.", "Tunnelling isn't calculated again for the mean values without four-phonon scattering, with one isotope of each element and in grains, but is held at 0.37 W/(m K).", "By the fitted force constants, the lowest optical mode at Γ is 106 cm⁻¹, with 89% of its kinetic energy on O (24% on O1 and 21% on O2); and the lowest mode of the waves that double the cell, at q = (1/2, 1/2, 1/2), is 63 cm⁻¹, with 53% of its kinetic energy on O (12% on O1 and 11% on O3) and 39% on V.", "A separate calculation of its harmonic spectrum, by frozen waves, found no imaginary mode at its own wavevectors."]}, "run_times": {"this_property": ["Drawing of randomly displaced supercells: 4 s on 4 vCPUs (AMD EPYC).", "r²SCAN single point, 64 runs: from 13 s (42 atoms, 2×2×2 k-mesh) to 33 s (70 atoms, 4 k-points) on 4 vCPUs (AMD EPYC), summing to 23 min.", "r²SCAN single point, 82 runs: from 8 s (56 atoms, 2×2×2 k-mesh) to 24 s (70 atoms, 12 k-points) on 16 vCPUs (AMD EPYC), summing to 16 min.", "r²SCAN DFPT permittivity and Born charges with their ground state (14 atoms, 96 k-points, further k-points of its own for the field's response): 22 s on 16 vCPUs (AMD EPYC).", "phono3py and FourPhonon, phonon Boltzmann transport with three-phonon scattering and randomly sampled four-phonon processes, after a fit of force constants to given forces (14 atoms, 686 three-phonon q-points): 7.4 min on 16 vCPUs (Intel Xeon).", "Together these used 7.9 vCPU-hours."]}}